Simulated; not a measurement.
{"formula": "BaLu2O4", "space_group": "Pnma", "property": "core-level binding energy in X-ray photoemission", "of": {"line": "O 1s"}, "method": {"name": "HSE06 without the valence electrons' spin–orbit coupling, with a core electron taken out of one atom in a supercell of 84 atoms, and the valence electrons relaxed (ΔSCF)", "program": "dft", "known_error": "In our tests without moments, this calculation in HSE06 missed 25 measured lines of B to Ti by 0.45 eV on average, mostly on the low side."}, "notes": ["The hole leaves the supercell charged. The DFT code adds 0.46 eV for its periodic images, with the electrons' permittivity of 4.1 to 4.2 that it gives in r²SCAN.", "Counted from the valence band's top, an energy tells as much of that top as of the atom's charge, and a spectrum that is counted from the Fermi level would lie higher.", "The sites of O are numbered as the structure lists them, and a value without a site is the mean over its atoms.", "The energies are the calculation's own, with no measured line to set their scale. In the supercell, the DFT code's search for a lower state of the electrons was off. Satellites, vibrations and surfaces are left out.", "The remaining notes are on the crystal's structure and ground state.", "The gap in r²SCAN is typically 20 to 30% too narrow, by our tests."], "caution": "The crystal's structure or ground state is in some doubt; see the notes after the results.", "structure": {"cell": {"a": 10.3, "b": 3.379, "c": 11.931}, "sites": [["Ba", "4c", 0.2464, 0.25, 0.1499], ["Lu", "4c", 0.0724, 0.25, 0.3897], ["Lu", "4c", 0.0781, 0.25, 0.8922], ["O", "4c", 0.07, 0.25, 0.5738], ["O", "4c", 0.2907, 0.25, 0.8461], ["O", "4c", 0.3865, 0.25, 0.5179], ["O", "4c", 0.4805, 0.25, 0.2825]], "relaxed_in": "r²SCAN", "starting_structure": "a calculated one from the Materials Project"}, "values": {"binding_energy_from_the_valence_band_top_eV": 526.2, "binding_energy_from_the_valence_band_top_by_site_eV": {"O1": 526.19, "O2": 526.35, "O3": 526.11, "O4": 526.15}, "counted_from": "the valence band's top"}, "ground_state": {"method": "r²SCAN", "program": "dft", "energy_above_hull_meV_per_atom": 0, "magnetic_order": "none"}, "notes_on_the_results": {"notes": ["The same calculation in plain r²SCAN gives a mean of 527.83 eV. Part of that difference is the core's own, and alike in all of the element's crystals.", "The remaining notes are on the crystal's structure and ground state.", "Learned potentials relaxed some other structures of this formula and put them higher, and DFT didn't calculate them, so one may still be lower."]}, "run_times": {"this_property": ["HSE06 single point (28 atoms, 12 k-points): 92 s on 16 vCPUs (AMD EPYC).", "r²SCAN DFPT permittivity and Born charges with their ground state (28 atoms, 24 k-points, 160-point k-mesh for the field's response in a reduced basis): 6.8 min on 16 vCPUs (AMD EPYC).", "pydefect, image-charge correction: 2 s on 4 vCPUs (AMD EPYC).", "HSE06 ΔSCF core-level binding energy from a ground state and a spin-polarised core-hole run, 4 runs (84 atoms, 4 k-points): 44 to 55 min each on 32 vCPUs (Intel Xeon), summing to 3.4 h.", "r²SCAN single point (28 atoms, 12 k-points): 11 s on 4 vCPUs (AMD EPYC).", "r²SCAN ΔSCF core-level binding energy from a ground state and a spin-polarised core-hole run, 4 runs (84 atoms, 4 k-points): 88 s to 3.9 min each on 16 vCPUs (AMD EPYC), summing to 11 min.", "Together these used 115 vCPU-hours."]}}